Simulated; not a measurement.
{"formula": "Ca4AsPO", "space_group": "I4mm", "property": "point defect", "of": {"defect": "As on P's site"}, "method": {"name": "r²SCAN supercell at one k-point, searched from several starting structures in PBEsol, corrected for its size, and set against HSE06's band edges", "program": "VASP 6.6.1, with our DFT code for the band edges and the permittivity, and pydefect 0.10.1 for the correction"}, "notes": ["Charges from +2 to −2 were calculated, in a supercell of 49 atoms whose images lie 10.1 Å apart. There, at one mean-value k-point, away from Γ, VASP relaxed 15 defect structures with PBEsol, and then, with r²SCAN, the best at each charge that the defect held. A relaxation stops, often at its first step in the second functional, once it is predicted to gain under 4 meV more in the first or 8 meV in the second, and that gain is counted. One that runs out of steps may have up to 50 meV left. The size correction (after Kumagai and Oba) uses a static permittivity of 21 to 24 by axis.", "An electron that might trap itself beside it wasn't sought. Only the nearest neighbours are listed, so longer bonds may be left out.", "The remaining notes are on the crystal's structure and ground state.", "The gap in r²SCAN is typically 20 to 30% too narrow, by our tests."], "caution": "Some of these results are doubtful; see the notes after them.", "values": {"stable_charges": null, "transition_levels": null, "formation_energy_with_fermi_level_at_valence_band_top_eV": null, "formation_energy_with_fermi_level_in_mid_gap_eV": null}, "structure": {"cell": {"a": 4.508, "c": 15.245}, "sites": [["Ca", "2a", 0, 0, 0], ["Ca", "2a", 0, 0, 0.3455], ["Ca", "4b", 0, 0.5, 0.1679], ["As", "2a", 0, 0, 0.8071], ["P", "2a", 0, 0, 0.5342], ["O", "2a", 0, 0, 0.164]], "relaxed_in": "r²SCAN", "starting_structure": "a calculated one from the Alexandria database"}, "ground_state": {"method": "r²SCAN", "program": "our DFT code", "energy_above_hull_meV_per_atom": 1, "magnetic_order": "none"}, "notes_on_the_results": {"notes": ["The band edges are HSE06's, by our DFT code, 2.0 eV apart. Aligned by the mean electrostatic potential, HSE06's valence-band top lies 0.26 eV below r²SCAN's, and its conduction-band bottom 0.14 eV above r²SCAN's, whose gap is 1.63 eV with the supercell's settings. Unless it is said below, a deep level stays put while those edges move, so its depth changes by that edge's shift.", "The defect's levels aren't settled, since at a charge of +2 the whole cell rearranged. Started from the same rearrangement, the perfect supercell gains nothing that matters in PBEsol, so the rearrangement is the defect's own, and reaches too far for this cell.", "The study goes on without counting those runs of the defect, so none of the numbers below is settled. That leaves no calculated state at a charge of +2, though one there may be stable. It may lie far lower, so any formation energy below may be far too high, and any charge beyond those that were calculated is a guess. The states that are counted give no level in the gap.", "At a charge of 0, it has 9 Ca at 2.89 to 3.24 Å, where P had 9 Ca at 2.88 to 3.23 Å.", "Formation energy, not settled: 0.00 eV with the Fermi level in mid-gap (0.00 eV at the valence-band top and 0.00 eV at the conduction-band bottom), under the conditions of growth that favour the defect most, with chemical potentials, counted from the elements at 0 K, of −0.96 eV for As and −0.79 eV for P, in equilibrium with solid Ca₄As₂O from the Materials Project and solid Ca₄P₂O from the Materials Project.", "At a charge of +2 at least one starting structure didn't settle, or rearranged the whole cell, and is left out.", "These further numbers aren't settled. A state at a charge of +2 isn't counted, since the whole cell rearranged. If it is counted, then by r²SCAN's own states, at +2 and 0, the uncounted state at a charge of +2 misses being stable by 9.09 eV."], "on_the_method": {"known_error": "This sort of defect wasn't checked systematically, but donors' levels deeper than 0.1 eV were 0.4 eV from measured ones on average, and anion vacancies' 0.6 eV; formation energies were 0.5 eV off for Schottky and Frenkel pairs, nearly all in halides, and a like calculation of neutral oxygen vacancies was 0.8 eV off."}}, "run_times": {"this_property": ["Our DFT code, r²SCAN single point (7 atoms, 75 k-points): 5 s on 4 vCPUs (Intel Xeon).", "Our DFT code, HSE06 single point with band energies (7 atoms, 75 k-points, bands at 1 k-point): 16 s on 16 vCPUs (AMD EPYC).", "Our DFT code, r²SCAN single point with band energies (7 atoms, 147 k-points, bands at 4 k-points): 6 s on 4 vCPUs (Intel Xeon).", "Our DFT code, r²SCAN DFPT Γ-point phonons, permittivity and Born charges with their ground state (7 atoms, 100 k-points, 600-point k-mesh for the density and further k-points of its own for the field's response): 45 s on 16 vCPUs (Intel Xeon).", "pydefect, finite-size charge corrections, 13 runs: 2 to 3 s each on 4 vCPUs, summing to 33 s.", "Its runs, timed or not, include those on the perfect crystal, and any on an element, but not those behind its hull of competing phases."]}}